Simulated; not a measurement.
{"formula": "NaAuO2", "space_group": "Cmcm", "property": "Seebeck coefficient against doping and temperature", "of": {"carriers": "electrons"}, "method": {"name": "Boltzmann equation at a constant relaxation time, on r²SCAN's bands with spin–orbit coupling", "program": "The DFT code and BoltzTraP2 26.3.1", "known_error": "In our only tests with gaps over 1 eV in r²SCAN, on three oxides and TiCoSb, whose gaps reach 2.2 eV, it fell short of all 14 measured coefficients, typically by a third."}, "notes": ["BoltzTraP2 interpolated the bands from 314 k-points that symmetry leaves distinct, and misses further points near the edges by about 1 meV.", "Each mass is that of one parabolic band with as many electrons and the same conductivity or Seebeck coefficient.", "The values without an axis are for grains of all orientations side by side.", "While one sign of carrier conducts, the coefficient depends on how the relaxation time changes with energy, and not on its length. The second set of values has scattering in proportion to the density of states, which in doped crystals missed measurements by more, nearly always falling short, and sometimes had the wrong sign.", "Doping only moves the Fermi level in the static crystal's bands, which is crude at 10²¹ per cm³. Phonon drag and polarons are left out, and whether the crystal can be so doped or so heated isn't calculated.", "The remaining notes are on the crystal's structure and ground state.", "A real form can lie above another if it is made at high pressure or temperature. DFT can also misrank two forms, as r²SCAN puts rutile above anatase, and hcp Co above bcc.", "In our tests on compounds of Rh, Ir, Pd, Pt or Au with oxygen or a halogen, the gap in r²SCAN was typically 30 to 50% narrower than HSE06's, which may itself be too wide."], "caution": "Some of these results are doubtful; see the notes after them.", "values": {"net_doping_per_cm3": [1e+18, 1e+19, 1e+20, 1e+21], "seebeck_coefficient_microvolt_per_K": {"300 K": [-562, -365, -179, -55], "600 K": [-657, -459, -266, -106], "900 K": [-716, -519, -323, -149]}, "seebeck_coefficient_with_scattering_by_density_of_states_microvolt_per_K": {"300 K": [-510, -314, -133, -25], "600 K": [-599, -401, -209, -54], "900 K": [-650, -452, -257, -83]}, "seebeck_coefficient_by_axis_microvolt_per_K": {"a": {"300 K": [-558, -361, -174, -48], "600 K": [-647, -449, -255, -90], "900 K": [-695, -499, -302, -122]}, "b": {"300 K": [-562, -364, -178, -53], "600 K": [-654, -456, -263, -100], "900 K": [-708, -510, -314, -136]}, "c": {"300 K": [-563, -366, -180, -58], "600 K": [-660, -462, -269, -112], "900 K": [-723, -526, -330, -158]}}, "conductivity_over_relaxation_time_1e18_per_ohm_m_s": {"300 K": [0.033, 0.33, 3.2, 28], "600 K": [0.031, 0.31, 3.0, 27], "900 K": [0.028, 0.28, 2.8, 25]}, "conductivity_over_relaxation_time_by_axis_1e18_per_ohm_m_s": {"a": {"300 K": [0.0084, 0.084, 0.81, 6.3], "600 K": [0.0074, 0.074, 0.72, 5.8], "900 K": [0.0063, 0.063, 0.61, 5.0]}, "b": {"300 K": [0.033, 0.33, 3.2, 27], "600 K": [0.03, 0.3, 3.0, 26], "900 K": [0.027, 0.27, 2.6, 23]}, "c": {"300 K": [0.058, 0.58, 5.7, 51], "600 K": [0.054, 0.54, 5.4, 49], "900 K": [0.051, 0.51, 5.0, 47]}}, "undoped_seebeck_coefficient_microvolt_per_K": {"900 K": -461}, "undoped_seebeck_coefficient_with_scattering_by_density_of_states_microvolt_per_K": {"900 K": -745}, "undoped_seebeck_coefficient_by_axis_microvolt_per_K": {"a": {"900 K": 104}, "b": {"900 K": -824}, "c": {"900 K": -415}}, "undoped_conductivity_over_relaxation_time_1e18_per_ohm_m_s": {"900 K": 0.0012}, "undoped_conductivity_over_relaxation_time_by_axis_1e18_per_ohm_m_s": {"a": {"900 K": 0.00041}, "b": {"900 K": 0.00091}, "c": {"900 K": 0.0022}}, "undoped_carriers_of_each_sign_per_cm3": {"900 K": 3.1e+16}, "fermi_level_above_the_conduction_band_bottom_eV": {"300 K": [-0.1, -0.04, 0.03, 0.19], "600 K": [-0.27, -0.15, -0.02, 0.17], "900 K": [-0.45, -0.27, -0.09, 0.14]}, "conductivity_mass_in_electron_masses": {"300 K": [0.85, 0.85, 0.87, 1.0], "600 K": [0.92, 0.92, 0.93, 1.0], "900 K": [1.0, 1.0, 1.0, 1.1]}, "seebeck_mass_in_electron_masses": {"300 K": [1.7, 1.7, 1.7, 1.9], "600 K": [1.8, 1.8, 1.8, 1.9], "900 K": [1.9, 1.9, 1.9, 2.0]}, "highest_power_factor_over_relaxation_time_1e10_W_per_m_K2_s": {"300 K": 11, "600 K": 31, "900 K": 55}, "doping_at_that_power_factor_per_cm3": {"300 K": 2e+20, "600 K": 6e+20, "900 K": 1e+21}, "seebeck_coefficient_at_that_power_factor_microvolt_per_K": {"300 K": -132, "600 K": -132, "900 K": -149}, "gap_of_these_bands_eV": 1.52}, "structure": {"cell": {"a": 3.549, "b": 11.238, "c": 5.885}, "sites": [["Na", "4c", 0, 0.2163, 0.25], ["Au", "4c", 0, 0.4967, 0.25], ["O", "8f", 0, 0.3786, 0.5069]], "relaxed_in": "r²SCAN", "starting_structure": "a calculated one from the Materials Project"}, "ground_state": {"method": "r²SCAN", "program": "dft", "energy_above_hull_meV_per_atom": 51, "magnetic_order": "none"}, "notes_on_the_results": {"notes": ["The bands have a gap of 1.52 eV, against a gap of 1.48 eV without spin–orbit coupling.", "Within 0.3 eV of their bottom, the conduction bands have minima at the zone-boundary point k = (0, 1, 0.5) (one valley, shared by 2 bands). Here k is in the reciprocal axes of the conventional cell. Valleys with a barrier of under 15 meV between them count as one.", "The undoped values hang on the gap, and the coefficient above all on the assumption that electrons and holes have the same relaxation time. At 900 K they hold only for a perfect crystal, since a real one's defects can outnumber so few carriers. At 300 and 600 K the gap is too wide for the sums to give them.", "The highest power factor is sought among the dopings of 10¹⁷ to 10²¹ per cm³ that give the coefficient the carriers' own sign, and leave the Fermi level within 0.5 eV of the gap. At 900 K it is still rising at one of those limits.", "The remaining notes are on the crystal's structure and ground state.", "The crystal lies 51 meV per atom above another structure of this formula, one built by analogy with a form of NaAuSe₂, in space group P2_1/c."]}, "run_times": {"this_property": ["r²SCAN+SOC single point with band energies, 3 runs (8 atoms, 80 k-points): from 11 s (bands at 83 k-points) to 13 s (bands at 193 k-points) on 16 vCPUs (AMD EPYC), summing to 35 s.", "BoltzTraP2, band interpolation and Boltzmann transport (8 atoms, 6 bands, 314 irreducible k-points): 7 s on 4 vCPUs (AMD EPYC).", "BoltzTraP2, band interpolation and search for valleys (8 atoms, 6 bands, 314 irreducible k-points): 3 s on 4 vCPUs (AMD EPYC).", "Together these used 10 vCPU-minutes."]}}